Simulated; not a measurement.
{"formula": "CmTlPo2", "space_group": "R-3m", "property": "magnetic ground state among collinear orders", "method": {"name": "r²SCAN+rVV10", "program": "dft", "known_error": "On compounds of Ce, Yb and the actinides in our tests, it told rightly whether a magnet has a net moment or is an antiferromagnet in 29 of 41, and gave moments to 30 of 43 that have no magnetic order."}, "notes": ["The moments are spins alone, and a site's is that within a sphere whose radius is about 0.4 of its atom's shortest bond.", "The values with spin–orbit coupling rest on a further run, with no atom moved and the spins started along c. All the others leave it out.", "Nearly all the compounds of Cm and Po from which the hull is built are copies of like elements' compounds, so a missing competing phase is likelier than usual.", "The ground state's two gaps alone don't show whether spin–orbit coupling has inverted the bands.", "Without spin–orbit coupling, the gap in r²SCAN+rVV10 of a compound of Pb, Bi or Po can be far wider than the real one, as it is in PbTe and Bi₂Te₃.", "With spin–orbit coupling a gap in r²SCAN+rVV10 is usually too narrow, unless the bands are inverted, so it needn't be nearer the real one than the gap without.", "The nearest spins form triangles, whose three spins can't all be opposed. So a non-collinear order, which this search leaves out, may be lower."], "caution": "Some of these results are doubtful; see the notes after them.", "structure": {"cell": {"a": 4.575, "c": 24.656}, "sites": [["Cm", "3a", 0, 0, 0], ["Tl", "3b", 0, 0, 0.5], ["Po", "6c", 0, 0, 0.2587]], "relaxed_in": "r²SCAN+rVV10", "starting_structure": "a guess, made by putting other elements into another crystal's structure, with its cell estimated from like compounds, by learned potentials and a fit to DFT's volumes"}, "values": {"magnetic_order": "antiferromagnetic", "kind_of_order_is_decided_in_this_method": true, "net_moment_μB_per_formula_unit": 0.0, "site_moments_μB": {"Cm": [6.88, -6.88]}, "with_spin_orbit": {"sizes_of_spin_moments_μB": {"Cm": 6.72}}, "without_it_on_the_same_k_points": {"sizes_of_spin_moments_μB": {"Cm": 6.88}}, "list_of_orders": [{"order": "the ground state's order (spins opposed in 2/3 of the Cm–Cm pairs at 4.57 Å and 1/3 at 8.64 Å)", "energy_meV_per_magnetic_atom": -7.1}, {"order": "spins opposed in 2/3 of the Cm–Cm pairs at 4.57 Å and 2/3 at 8.64 Å", "energy_meV_per_magnetic_atom": -4.6}, {"order": "spins opposed in none of the Cm–Cm pairs at 4.57 Å and all at 8.64 Å", "energy_meV_per_magnetic_atom": -2.1}, {"order": "parallel spins", "energy_meV_per_magnetic_atom": 0}]}, "ground_state": {"method": "r²SCAN+rVV10", "program": "dft", "energy_above_hull_meV_per_atom": 0}, "notes_on_the_results": {"notes": ["By their coarse meshes of k-points, the list's energies can be several meV off.", "Spins are opposed in 2/3 of the Cm–Cm pairs at 4.58 Å. The spins form alternating (101) layers, 3.9 Å apart.", "This is the lowest state found from four collinear starts. The list's distances and energies, per Cm, are from rougher runs with fewer k-points, on the structure relaxed from parallel spins. With the two compared states relaxed and with the full k-points, this state lies 6.0 meV per Cm below parallel spins."]}}